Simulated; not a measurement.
{"formula": "BaAgSeF", "space_group": "P4/nmm", "property": "point defect", "of": {"defect": "Ag vacancy"}, "method": {"name": "HSE06 supercell at one k-point, with the atoms held where r²SCAN left them after a search in PBEsol, and corrected for its size", "program": "VASP 6.6.1, with our DFT code for the band gap and the permittivities, and pydefect 0.10.1 for the correction"}, "notes": ["Charges from +1 to −1 were calculated, in a supercell of 48 atoms whose images lie 9.7 Å apart. There, at one mean-value k-point, away from Γ, VASP relaxed six defect structures with PBEsol, and then, with r²SCAN, the best at each charge that the defect held. A relaxation stops, often at its first step in the second functional, once it is predicted to gain under 4 meV more in the first or 8 meV in the second, and that gain is counted. One that runs out of steps may have up to 50 meV left. The size correction (after Kumagai and Oba) uses a static permittivity of 12.7 to 14.8 by axis.", "A shallow level's depth isn't the hybrid's own, since the model takes its mass and permittivity from the study in r²SCAN.", "The remaining notes are on the crystal's structure and ground state.", "r²SCAN puts Cu's and Ag's filled d levels too high, so such a compound's gap is typically 0.6 to 1.1 eV too narrow, and can close."], "caution": "Some of these results are doubtful; see the notes after them.", "structure": {"origin_choice": 2, "cell": {"a": 4.354, "c": 9.489}, "sites": [["Ag", "2a", 0.75, 0.25, 0], ["Ba", "2c", 0.25, 0.25, 0.3411], ["Se", "2c", 0.25, 0.25, 0.8185], ["F", "2b", 0.75, 0.25, 0.5]], "relaxed_in": "r²SCAN", "starting_structure": "a calculated one from the Materials Project"}, "values": {"host_band_gap_eV": 2.27, "stable_charges": [0, -1], "transition_levels": [{"charges": "0/-1", "above_valence_band_eV": 0.07, "below_conduction_band_eV": 2.19, "kind": "shallow acceptor"}]}, "ground_state": {"method": "r²SCAN", "program": "our DFT code", "energy_above_hull_meV_per_atom": 0, "magnetic_order": "none"}, "notes_on_the_results": {"notes": ["VASP then ran HSE06 on two of the defect's structures and on the perfect cell, with the atoms held. Those are the states that were stable in r²SCAN or might become so, and the hybrid hasn't tested any other charge. The valence-band top is the perfect cell's highest level, moved by r²SCAN's step from its k-point to the true top, and the gap of 2.3 eV is HSE06's by our DFT code.", "As the Fermi level rises through the gap, the defect's charge goes from 0 to −1. (0/−1) is shallow: no deeper state of its hole was found, and a hydrogen-like model with a calculated band mass of 1.1 free-electron masses binds it by roughly 0.075 eV. No positive state was found to be stable in the gap.", "Counting from the valence-band top, the study from r²SCAN's energies, in the same gap, has (0/−1) shallow, about 0.075 eV from the valence-band top by a hydrogen-like model.", "At a charge of −1, its 4 nearest Se (at first 2.78 Å away) move by under 0.05 Å on average, and its 4 nearest Ag (at first 3.08 Å away) move about 0.1 Å inwards.", "In HSE06 some of the charge is in a band at a charge of 0, so that state is left out.", "These further numbers aren't settled. A state at a charge of 0 isn't counted, since some of the charge is in a band. If it is counted, then by HSE06's own states, at 0 and −1, (0/−1) lies 0.19 eV above the valence-band top. The energy of so spread a hole depends on the cell. At its one k-point, the perfect crystal's highest filled level lies 0.12 eV below the valence-band top, and the hole gains up to 0.12 eV by exchange with itself."], "on_the_method": {"known_error": "This sort of defect wasn't checked systematically, but donors' levels deeper than 0.1 eV were 0.3 eV from measured ones on average, and anion vacancies' 0.5 eV."}}, "run_times": {"this_property": ["Our DFT code, r²SCAN single point (8 atoms, 64 k-points): 11 s on 4 vCPUs (AMD EPYC).", "Our DFT code, HSE06 single point (8 atoms, 64 k-points): 13 s on 16 vCPUs (AMD EPYC).", "Our DFT code, r²SCAN single point with band energies (8 atoms, 147 k-points, bands at 4 k-points): 11 s on 4 vCPUs (AMD EPYC).", "Our DFT code, r²SCAN DFPT Γ-point phonons, permittivity and Born charges with their ground state (8 atoms, 72 k-points, further k-points of its own for the field's response): 31 s on 16 vCPUs (AMD EPYC).", "pydefect, finite-size charge corrections, 6 runs: 2 to 4 s each on 4 vCPUs, summing to 18 s.", "Its runs, timed or not, include those on the perfect crystal, and the semilocal search for the defect's structures."]}}